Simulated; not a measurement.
{"formula": "SrNiHfS3", "space_group": "P2_1/m", "property": "electric field gradients and quadrupole couplings", "method": {"name": "r²SCAN", "program": "our DFT code", "known_error": "In our tests on 74 crystals, none a known magnet or with a U, 83 quadrupole couplings lay typically 10% from the measured ones, but small ones can be far off, and in four salts with nearly degenerate d orbitals Fe's Mössbauer splittings were mostly 1.6 to 3 times too large."}, "notes": ["The gradients are for atoms at rest. Vzz is the tensor's principal value of largest size. A coupling is the size of eQVzz/h, for the isotope's tabulated quadrupole moment Q (Stone, IAEA, INDC(NDS)-0833, 2021). A site's number counts its element's sites in the structure's order.", "Spin–orbit coupling is left out, which can move the gradients at and beside Hf. In our tests it moved some heavy elements' by next to nothing, and Bi's in Bi₂Se₃ by over half.", "The gradient at Ni is less sure than the known error says. In our repeats of gradients over 0.3 × 10²¹ V/m² that passed our other checks, our DFT code's and VASP's sizes differed by over a quarter at 17 of 48 sites of Ni and 12 of 44 of Ir, against 4% of all others.", "The gradients are those of the magnetic state, whose order, uneven filling of the orbitals or slight distortion can give a site a gradient or an asymmetry that the structure's symmetry forbids. Where it makes a site's atoms differ, the largest is given. An NQR line leaves out the hyperfine field of that order, which would split it."], "caution": "Some of these results are doubtful; see the notes after them.", "values": {"sites": {"Sr": {"Vzz_1e21_V_per_m2": 3.05, "asymmetry": 0.83, "isotope": "87Sr", "quadrupole_coupling_size_MHz": 22.5, "highest_NQR_line_MHz": 3.54}, "Ni": {"Vzz_1e21_V_per_m2": 2.06, "asymmetry": 0.08, "isotope": "61Ni", "quadrupole_coupling_size_MHz": 8.09, "highest_NQR_line_MHz": 4.05}, "Hf": {"Vzz_1e21_V_per_m2": -9.49, "asymmetry": 0.81, "isotope": "177Hf", "quadrupole_coupling_size_MHz": 773, "highest_NQR_line_MHz": 154}, "S1": {"Vzz_1e21_V_per_m2": 2.9, "asymmetry": 0.65, "Vzz_axis": "towards a neighbouring Ni", "isotope": "33S", "quadrupole_coupling_size_MHz": 4.87, "highest_NQR_line_MHz": 2.6}, "S2": {"Vzz_1e21_V_per_m2": -1.5, "asymmetry": 0.28, "Vzz_axis": "along c", "isotope": "33S", "quadrupole_coupling_size_MHz": 2.52, "highest_NQR_line_MHz": 1.28}, "S3": {"Vzz_1e21_V_per_m2": -5.29, "asymmetry": 0.09, "Vzz_axis": "towards a neighbouring Hf", "isotope": "33S", "quadrupole_coupling_size_MHz": 8.88, "highest_NQR_line_MHz": 4.45}}}, "structure": {"cell": {"a": 7.889, "b": 3.723, "c": 8.571, "beta": 107.37}, "sites": [["Sr", "2e", 0.2085, 0.25, 0.252], ["Ni", "2e", 0.0944, 0.25, 0.6027], ["Hf", "2e", 0.6926, 0.25, 0.1759], ["S", "2e", 0.1027, 0.25, 0.8657], ["S", "2e", 0.5494, 0.25, 0.8489], ["S", "2e", 0.7806, 0.25, 0.4746]], "relaxed_in": "r²SCAN", "starting_structure": "a calculated one from the Alexandria database"}, "ground_state": {"method": "r²SCAN", "program": "our DFT code", "energy_above_hull_meV_per_atom": 58, "magnetic_order": "ferromagnetic", "kind_of_order_is_decided_in_this_method": false}, "notes_on_the_results": {"notes": ["By Löwdin's projections, S1's p orbital along the axis of Vzz holds 1.55 electrons, and the two across it 1.58 each on average; S2's p orbital along the axis of Vzz holds 1.62 electrons, and the two across it 1.57 each on average; S3's p orbital along the axis of Vzz holds 1.59 electrons, and the two across it 1.55 each on average. These counts move charge from anions to cations, so they compare only between sites with like neighbours, and to about 0.03 electron. In our tests an imbalance of under 0.2 electron followed the gradient poorly.", "At Sr, Ni and Hf, a coarser mesh of k-points may change the gradient by up to a quarter, or by 0.04 × 10²¹ V/m² where it is small.", "Where the asymmetry is near 1, Vzz's sign and axis say little.", "The remaining notes are on the crystal's structure and ground state.", "The magnetic order is undecided, since the lowest states are too close to rank with confidence. DFT often gives a metal weak moments that the real one lacks, so this one's may not be real."]}, "run_times": {"this_property": ["Our DFT code, r²SCAN single point with electric field gradients, 2 runs (12 atoms, spin-polarised): 73 s (384 k-points) and 2.7 min (792 k-points) on 16 vCPUs (AMD EPYC).", "Our DFT code, r²SCAN single point (12 atoms, 384 k-points, spin-polarised): 86 s on 16 vCPUs (AMD EPYC).", "Together these used 85 vCPU-minutes."]}}